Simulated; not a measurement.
{"formula": "Hf3Co4Ge2Si2", "space_group": "Immm", "property": "electric field gradients and quadrupole couplings", "method": {"name": "r²SCAN", "program": "dft", "known_error": "In our tests on 74 crystals, none a known magnet or with a U, 83 quadrupole couplings lay typically 10% from the measured ones, but small ones can be far off, and in four salts with nearly degenerate d orbitals Fe's Mössbauer splittings were mostly 1.6 to 3 times too large."}, "notes": ["The gradients are for atoms at rest. Vzz is the tensor's principal value of largest size. A coupling is the size of eQVzz/h, for the isotope's tabulated quadrupole moment Q (Stone, IAEA, INDC(NDS)-0833, 2021). A site's number counts its element's sites in the structure's order.", "Spin–orbit coupling is left out, which can move the gradients at and beside Hf. In our tests it moved some heavy elements' by next to nothing, and Bi's in Bi₂Se₃ by over half.", "The gradients are those of the magnetic state, whose order, uneven filling of the orbitals or slight distortion can give a site a gradient or an asymmetry that the structure's symmetry forbids. Where it makes a site's atoms differ, the largest is given. An NQR line leaves out the hyperfine field of that order, which would split it.", "The remaining notes are on the crystal's structure and ground state.", "r²SCAN can give a metal moments that are too large, or that the real one lacks, and can choose the wrong order."], "caution": "Some of these results are doubtful; see the notes after them.", "values": {"sites": {"Hf1": {"Vzz_1e21_V_per_m2": -6.02, "asymmetry": 0.11, "isotope": "177Hf", "quadrupole_coupling_size_MHz": 491, "highest_NQR_line_MHz": 105}, "Hf2": {"Vzz_1e21_V_per_m2": -7.68, "asymmetry": 0.7, "isotope": "177Hf", "quadrupole_coupling_size_MHz": 625, "highest_NQR_line_MHz": 127}, "Co": {"Vzz_1e21_V_per_m2": -4.15, "asymmetry": 0.52, "Vzz_axis": "at 54° to its shortest bond (to Si)", "isotope": "59Co", "quadrupole_coupling_size_MHz": 42.1, "highest_NQR_line_MHz": 8.78}, "Ge": {"Vzz_1e21_V_per_m2": 7.45, "asymmetry": 0.26, "isotope": "73Ge", "quadrupole_coupling_size_MHz": 35.3, "highest_NQR_line_MHz": 5.85}, "Si": {"Vzz_1e21_V_per_m2": -2.28, "asymmetry": 0.14}}}, "structure": {"cell": {"a": 3.785, "b": 6.444, "c": 12.72}, "sites": [["Hf", "2a", 0, 0, 0], ["Hf", "4j", 0.5, 0, 0.3695], ["Co", "8l", 0, 0.3025, 0.3206], ["Ge", "4h", 0, 0.2014, 0.5], ["Si", "4i", 0, 0, 0.2164]], "relaxed_in": "r²SCAN", "starting_structure": "a calculated one from the Open Quantum Materials Database"}, "ground_state": {"method": "r²SCAN", "program": "dft", "energy_above_hull_meV_per_atom": 0, "magnetic_order": "ferromagnetic"}, "notes_on_the_results": {"notes": ["By Löwdin's projections, Co's d orbitals hold 7.95 electrons, and dxy + dx²−y² − (dxz + dyz)/2 − dz² is −0.04, with z along the axis of Vzz. These counts move charge from anions to cations, so they compare only between sites with like neighbours, and to about 0.03 electron. A positive imbalance makes Vzz more positive, but uneven p orbitals, which aren't counted, often outweigh it.", "At Hf1, Hf2, Ge and Si, a coarser mesh of k-points may change the gradient by up to a quarter, or by 0.04 × 10²¹ V/m² where it is small."]}, "run_times": {"this_property": ["r²SCAN single point with electric field gradients, 2 runs (11 atoms, spin-polarised): 58 s (648 k-points) and 79 s (1,280 k-points) on 16 vCPUs (AMD EPYC).", "r²SCAN single point (11 atoms, 768 k-points, spin-polarised): 81 s on 16 vCPUs (AMD EPYC).", "Together these used 58 vCPU-minutes."]}}